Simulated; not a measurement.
{"formula": "YHf2ZrN4", "space_group": "Imma", "property": "relaxed structure and formation energy", "method": {"name": "r²SCAN", "program": "dft", "known_error": "On compounds other than oxides and halides in our tests, it missed measured formation enthalpies by 0.06 eV per atom and volumes by 1.6% on average. Its competing phases and elements may have used any of our builds. Put on one zero, their energies agreed within 0.13 meV per atom in nine of ten, but about one magnetic run in fifty ended in another state."}, "notes": ["A learned potential took the relaxation's first steps, and DFT finished it. No distortion of lower symmetry was looked for, except any that an order of spins or orbitals brings, so the crystal may be unstable against one.", "The values with spin–orbit coupling rest on a further run, with no atom moved. All the others leave it out.", "The hull is built from a list of measured and predicted phases of these elements, in the same method. Most of those were relaxed by a learned potential and then loosely by DFT, which in a few left the potential's cell as it was.", "In our tests the cohesive energies of 22 transition metals missed by 0.4 eV per atom on average, and a compound carries its elements' errors in proportion.", "The states at the Fermi level are averaged over about 0.1 eV.", "A label such as Hf1 counts that element's sites, in the structure's order.", "The formation energy is relative to hcp Y (ferromagnetic in r²SCAN, unlike the real metal; the moments lower that metal by about 40 meV per Y atom), hcp Hf, ω-Zr (lower in r²SCAN than its usual form) and N₂ molecules.", "Our list of phases has no other structure of this formula, so none was compared."], "structure": {"cell": {"a": 6.525, "b": 6.55, "c": 9.237}, "sites": [["Y", "4c", 0.25, 0.25, 0.25], ["Hf", "4a", 0, 0, 0], ["Hf", "4d", 0.25, 0.25, 0.75], ["Zr", "4b", 0, 0, 0.5], ["N", "8h", 0, 0.0158, 0.7538], ["N", "8i", 0.2423, 0.25, 0.9924]], "relaxed_in": "r²SCAN", "before_relaxation": {"source": "a calculated one from the Alexandria database", "space_group": "Imma", "cell": {"a": 6.556, "b": 6.571, "c": 9.281}, "sites": [["Y", "4c", 0.25, 0.25, 0.25], ["Hf", "4a", 0, 0, 0], ["Hf", "4d", 0.25, 0.25, 0.75], ["Zr", "4b", 0, 0, 0.5], ["N", "8h", 0, 0.0167, 0.7545], ["N", "8i", 0.2404, 0.25, 0.9918]]}}, "values": {"formation_energy_eV_per_atom": -1.934, "energy_above_hull_meV_per_atom": 41, "cohesive_energy_eV_per_atom": 7.15, "band_gap_eV": 0.0, "states_at_fermi_level_per_eV_per_atom": 0.25, "unenhanced_sommerfeld_coefficient_mJ_per_K2_per_mol_of_atoms": 0.59, "density_g_per_cm3": 9.98, "volume_Å3_per_atom": 12.34, "magnetic_order": "none", "formation_energy_with_spin_orbit_eV_per_atom": -1.931, "band_gap_with_spin_orbit_eV": 0.0, "states_at_fermi_level_with_spin_orbit_per_eV_per_atom": 0.25, "dimensions_of_bonding": 3, "is_polar": false, "nearest_neighbours_Å": {"Hf–N": 2.24, "Zr–N": 2.35, "Y–N": 2.38}, "neighbours": {"Y": "6 N (2 at 2.38 and 4 at 2.39 Å), 2 Y at 3.26 Å, 6 Hf at 3.27 Å and 4 Zr at 3.27 Å [YN₆ octahedron, angles 86 to 94°]", "Hf1": "6 N at 2.28 Å, 2 Zr at 3.26 Å, 4 Y at 3.27 Å and 6 Hf at 3.27 Å [HfN₆ octahedron, angles 86 to 94°]", "Hf2": "6 N at 2.24 Å, 6 Hf (2 at 3.26 and 4 at 3.27 Å), 4 Zr at 3.27 Å and 2 Y at 3.27 Å [HfN₆ octahedron, angles 86 to 94°]", "Zr": "6 N at 2.35 Å, 6 Hf (2 at 3.26 and 4 at 3.27 Å), 4 Y at 3.27 Å and 2 Zr at 3.27 Å [ZrN₆ octahedron, angles 87 to 93°]", "N1": "3 Hf (2 at 2.24 and 1 at 2.28 Å), 1 Zr at 2.35 Å and 2 Y at 2.39 Å", "N2": "3 Hf (1 at 2.24 and 2 at 2.28 Å), 2 Zr at 2.35 Å and 1 Y at 2.38 Å"}, "lowest_mixture_of_other_formulas": [{"formula": "YHfN2", "space_group": "R-3m", "share_of_atoms": 0.5, "formation_energy_eV_per_atom": -1.979, "structure_is_from": "Alexandria"}, {"formula": "HfZrN2", "space_group": "P6_3/mmc", "share_of_atoms": 0.5, "formation_energy_eV_per_atom": -1.97, "structure_is_from": "Alexandria"}], "energy_above_that_mixture_meV_per_atom": 41}, "notes_on_the_results": {"notes": ["Through its 6 N, Y shares edges with 2 Y, 6 Hf and 4 Zr, and corners with 6 Hf. Through its 6 N, Hf1 shares edges with 4 Y, 6 Hf and 2 Zr, and corners with 6 Zr. Through its 6 N, Hf2 shares edges with 2 Y, 6 Hf and 4 Zr, and corners with 6 Y. Through its 6 N, Zr shares edges with 4 Y, 6 Hf and 2 Zr, and corners with 6 Hf.", "No lower state came from starting with parallel or opposed spins.", "Its electrons could fill whole bands, but these overlap the next by at least 1.85 eV."]}, "run_times": {"relaxation_and_ground_state": ["The learned potential PET-MAD, first guess at the structure, which DFT may not use (16 atoms): 11 s on 4 vCPUs (AMD EPYC).", "r²SCAN single point, 3 runs (16 atoms): from 10 s (192 k-points, light settings) to 15 s (48 k-points, spin-polarised) on 4 vCPUs (AMD EPYC), summing to 37 s.", "r²SCAN single point, 9 runs: from 9 s (16 atoms, 192 k-points, spin-polarised, light settings) to 41 s (32 atoms, 96 k-points, spin-polarised, light settings) on 16 vCPUs, summing to 3.1 min.", "r²SCAN relaxation, 2 runs (16 atoms): 16 s (192 k-points, 5 steps) and 17 s (8×8×8 k-mesh, 4 steps) on 16 vCPUs (AMD EPYC).", "r²SCAN single point with band energies (16 atoms, 6×6×6 k-mesh, bands at 176 k-points): 17 s on 16 vCPUs (AMD EPYC).", "r²SCAN single point with density of states (16 atoms, 5×5×5 k-mesh, 10×10×10 k-mesh for the density of states): 18 s on 16 vCPUs (AMD EPYC).", "r²SCAN+SOC single point with density of states (16 atoms, 5×5×5 k-mesh, 10×10×10 k-mesh for the density of states): 37 s on 16 vCPUs (AMD EPYC).", "Together these used 80 vCPU-minutes."]}}